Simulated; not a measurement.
{"formula": "Ac2NiCoO6", "space_group": "R-3", "property": "band gap", "method": {"name": "HSE06, without phonons or spin–orbit coupling, but for the values that name the coupling", "program": "dft", "known_error": "In our tests on 44 magnetic insulators of 3d metals, HSE06 missed the measured gap, mostly an edge of absorption, by 0.7 eV on average, and was usually too wide."}, "notes": ["The least direct gap is taken within one spin.", "HSE06's band edges were sought on its k-mesh, at points where the ground state's bands lie at or near their edges, and where its own levels pointed to a narrower gap. So a place that symmetry doesn't fix is usually taken from those bands, and is only rough.", "HSE06 can hold up moments and open a false gap in a compound that is really a metal, as many with one d electron or a mixed valence are.", "That is with the moments along c, and is only an estimate, since a magnet's band edges may be other states in the two methods.", "Coordinates of k are in the reciprocal axes of the conventional cell.", "The remaining notes are on the crystal's structure and ground state.", "r²SCAN+U can choose the wrong magnetic order, or give one to a crystal that really has none."], "values": {"band_gap_eV": 0.76, "gap_type": "indirect", "valence_top_at": "zone-boundary point k = (0.5, 0, 0.5)", "conduction_bottom_at": "zone-boundary point k = (0, 0.5, 1)", "least_direct_gap_eV": 1.76, "least_direct_gap_at": "near k = (0.17, 0.14, 0.89)", "band_gap_with_spin_orbit_eV": 0.76, "sizes_of_the_largest_moments_within_atomic_spheres_μB": {"Ni": 1.58, "Co": 1.43}}, "structure": {"cell": {"a": 5.539, "c": 13.524}, "sites": [["Ni", "3a", 0, 0, 0], ["Co", "3b", 0, 0, 0.5], ["Ac", "6c", 0, 0, 0.25], ["O", "18f", 0.0088, 0.4856, 0.2483]], "relaxed_in": "r²SCAN+U (U = 2.4 eV on Ni and 2.3 eV on Co)", "starting_structure": "a guess, made by putting other elements into another crystal's structure, and relaxing or resizing it with learned potentials"}, "ground_state": {"method": "r²SCAN+U", "program": "dft", "energy_above_hull_meV_per_atom": 0, "band_gap_eV": 0.12, "band_gap_with_spin_orbit_eV": 0.12, "magnetic_order": "ferromagnetic"}, "notes_on_the_results": {"notes": ["Both edges belong to the majority spin.", "Spin–orbit coupling doesn't change the gap in r²SCAN+U on this structure, and so is taken not to change HSE06's."]}, "run_times": {"this_property": ["HSE06 single point with band energies, 4 runs (10 atoms, 4×4×4 k-mesh, spin-polarised): from 31 s (bands at 1 k-point) to 52 s (bands at 15 k-points) on 16 vCPUs, summing to 2.9 min.", "PBEsol+U single point, 7 runs (10 atoms, 3×3×3 k-mesh, spin-polarised): 7 to 60 s each on 4 vCPUs, summing to 3.1 min.", "PBEsol+U search for the lowest filling of the orbitals (10 atoms, 3×3×3 k-mesh, spin-polarised, light settings): 2.1 min on 4 vCPUs (AMD EPYC).", "Together these used 67 vCPU-minutes."]}}